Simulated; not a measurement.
{"formula": "UO3", "space_group": "P2_1/m", "property": "relaxed structure and ground state", "method": {"name": "PBEsol", "program": "VASP 6.6.1", "in_general": "The crystal is relaxed with density functional theory in VASP, a plane-wave PAW code, using PBEsol, a GGA functional, with spin. DFT starts from a learned potential's guess (PET-MAD or PET-OMat) where that lies near the starting structure, and from the starting structure too where the guess goes far. A few collinear magnetic orders are tried wherever a moment survives, and the relaxation keeps the starting symmetry unless such an order lowers it. All this is at 0 K, for perfectly ordered crystals, without zero-point energy, spin–orbit coupling, a Hubbard U or long-range dispersion forces. VASP gives the energies, forces and stresses, and our own optimiser moves the atoms and the cell, with the stress corrected for the finite cutoff."}, "notes": ["Uranium has no stable isotope, so this crystal is radioactive."], "values": {"volume_Å3_per_atom": 15.16, "density_g_per_cm3": 7.83, "formation_energy_eV_per_atom": -2.96, "band_gap_eV": 1.5, "least_direct_gap_eV": 1.5, "magnetic_order": "none"}, "structure": {"cell": {"a": 4.054, "b": 14.133, "c": 10.6, "beta": 92.78}, "sites": [["U", "2a", 0, 0, 0], ["U", "2e", 0.0627, 0.25, 0.3118], ["U", "2e", 0.2084, 0.25, 0.8068], ["U", "4f", 0.4442, 0.5198, 0.6941], ["O", "2d", 0.5, 0, 0.5], ["O", "2e", 0.0423, 0.25, 0.1432], ["O", "2e", 0.0953, 0.25, 0.4796], ["O", "2e", 0.5367, 0.25, 0.9257], ["O", "2e", 0.8388, 0.25, 0.7061], ["O", "4f", 0.0018, 0.1168, 0.9251], ["O", "4f", 0.0509, 0.051, 0.2675], ["O", "4f", 0.3732, 0.1154, 0.7129], ["O", "4f", 0.4393, 0.6613, 0.6765], ["O", "4f", 0.4757, 0.5284, 0.8934]], "relaxed_in": "PBEsol", "starting_structure": "a calculated one from the Materials Project", "before_relaxation": {"space_group": "P2_1", "cell": {"a": 4.075, "b": 14.51, "c": 10.486, "beta": 97.48}, "sites": [["U", "2a", 0.0026, 0, 0.0014], ["U", "2a", 0.1602, 0.2358, 0.343], ["U", "2a", 0.2017, 0.252, 0.8015], ["U", "2a", 0.3447, 0.516, 0.6656], ["U", "2a", 0.3854, 0.9759, 0.6992], ["O", "2a", 0.0043, 0.3843, 0.9243], ["O", "2a", 0.0177, 0.1187, 0.939], ["O", "2a", 0.0927, 0.455, 0.2278], ["O", "2a", 0.0971, 0.2404, 0.1706], ["O", "2a", 0.1527, 0.0534, 0.3279], ["O", "2a", 0.1982, 0.7441, 0.2976], ["O", "2a", 0.2248, 0.2359, 0.516], ["O", "2a", 0.2964, 0.496, 0.472], ["O", "2a", 0.3094, 0.3791, 0.7009], ["O", "2a", 0.3385, 0.6628, 0.6505], ["O", "2a", 0.3519, 0.1046, 0.7177], ["O", "2a", 0.3561, 0.8448, 0.6577], ["O", "2a", 0.4229, 0.5304, 0.8604], ["O", "2a", 0.4525, 0.7546, 0.0733], ["O", "2a", 0.4613, 0.9755, 0.9102]]}}, "notes_on_the_results": {"notes": ["Relaxed UO₃: space group P2_1/m, 40 atoms in the primitive cell, 15.16 Å³ per atom, 7.83 g/cm³", "The crystal began in space group P2_1 with 40 atoms in the primitive cell, and ended within 0.03 Å of this higher symmetry.", "Neighbours: U1 and U2 have 8 O (2 at 1.78 to 1.83, 4 at 2.32 to 2.40 and 2 at 2.85 to 2.92 Å, the nearest two 178 to 180° apart). U3 has 7 O (2 at 1.79 to 1.80, 4 at 2.26 to 2.43 and 1 at 2.82 Å, the nearest two 172° apart) [1 more O at 3.06 Å]. U4 has 6 O at 1.94 to 2.11 Å [UO₆ octahedron, angles 78 to 111°]. O1 has 2 U at 2.10 Å (180° apart). O2, O3 and O4 have 1 U at 1.78 to 1.79 Å. O5 has 2 U at 1.80 and 2.82 Å (121° apart). O6 and O8 have 2 U (1 at 1.83 to 1.94 and 1 at 2.26 to 2.43 Å) (157 to 158° apart). O7 has 4 U (2 at 2.11, 1 at 2.85 and 1 at 2.92 Å, the nearest two 147° apart). O9 has 3 U (1 at 2.01, 1 at 2.37 and 1 at 2.40 Å). O10 has 3 U (1 at 2.11, 1 at 2.32 and 1 at 2.39 Å). The shortest U–U distance is 3.80 Å.", "DFT ends in this structure both from the starting structure and from a learned potential's guess.", "Formation energy: −2.960 eV per atom, from α-U (space group Cmcm) and O₂ molecules.", "Magnetism: no moments survive from a start with parallel spins.", "Band gap (PBEsol): 1.50 eV, direct, at Γ. The conduction bands are as low at the zone-boundary point k = (0, 0, 0.5), to within 0.01 eV. Spin–orbit coupling, which is left out, may narrow this gap, as it does those of UO₃'s forms by 0.4 to 1.0 eV (Wei et al., 2025). Here k is in the reciprocal axes of the conventional cell."]}, "run_times": {"this_calculation": ["The learned potential PET-OMat, first guess at the structure, which DFT may not use (40 atoms): 12 s on 4 vCPUs (Intel Xeon).", "VASP, PBEsol single point, 2 runs (40 atoms, 8 k-points, spin-polarised, light settings): 4.7 to 5.4 min each on 32 vCPUs (AMD EPYC).", "The learned potential PET-OMat, finite-difference Hessian to precondition DFT's relaxation, 4 runs (40 atoms): 18 to 20 s each on 4 vCPUs, summing to 76 s.", "VASP, PBEsol relaxation, 4 runs (40 atoms): from 9.5 min (8 k-points, 3 steps) to 83 min (8 k-points, 24 steps) on 32 vCPUs (AMD EPYC), summing to 2.7 h.", "VASP, PBEsol single point with band energies (40 atoms, 20 k-points, bands at 55 k-points): 16 min on 32 vCPUs (AMD EPYC).", "Together these used 100 vCPU-hours."]}}